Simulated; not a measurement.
{"formula": "Nb4Rh5Bi5", "space_group": "I-4", "property": "orbital make-up of the electronic states", "method": {"name": "r²SCAN, with Löwdin's projections of the states", "program": "our DFT code", "known_error": "In our tests on 61 crystals, our DFT code and VASP agreed within 0.05 eV on a centre and 1 point on a share nine times in ten, but another choice of orbitals often changes a share by 10 to 60% of itself, and typically moves a centre by 0.1 eV, or by 0.3 for an early metal's d and 0.7 for a metal's p."}, "notes": ["Our DFT code projects the states on free atoms' orbitals, made orthogonal by Löwdin's method, and our own script averages over energy, so counts and shares are approximate.", "A shell's centre is the mean energy of the middle 80% of its filled states, over all its element's atoms, and its marks are the means around their 10% and 90% points. Its count includes its share of the bonds, so a formally empty shell has one too.", "Energies are from the valence-band top, and states are counted down to −12 eV, or −17 for Nb 4d, Bi 6s and Bi 6p. A shell may have gaps between its marks, so its centre is a mean and needn't be a level. Weight in a distant band can pull a mark far out, and the centre too.", "The shares of the highest filled and the lowest empty state are means over any states that are degenerate with them. Those within 0.3 eV can differ, since a flatter band nearby can outweigh that state.", "The rest of the states lies in shells that aren't named, such as most elements' outer s, or in no orbital, as between the atoms. Most metals' empty p shells aren't projected on, so their neighbours' counts and shares take in part of that weight.", "These states are calculated without spin–orbit coupling, which would split Bi 6p."], "caution": "The crystal's structure or ground state is in some doubt; see the notes after the results.", "values": {"filled_shells": {"Nb 4d": {"electrons_per_atom": 4.1, "centre_eV": -2.15, "lower_mark_eV": -4.9, "upper_mark_eV": -0.4}, "Rh 4d": {"electrons_per_atom": 8.3, "centre_eV": -2.81, "lower_mark_eV": -4.4, "upper_mark_eV": -1.2}, "Bi 6s": {"electrons_per_atom": 1.6, "centre_eV": -11.25, "lower_mark_eV": -11.7, "upper_mark_eV": -7.5}, "Bi 6p": {"electrons_per_atom": 3.4, "centre_eV": -3.01, "lower_mark_eV": -4.9, "upper_mark_eV": -0.6}}, "shares_within_0.3_eV_of_the_valence_band_top_percent": {"Nb 4d": 42, "Rh 4d": 26, "Bi 6p": 25, "Bi 6s": 1, "the rest": 6}, "shares_within_0.3_eV_of_the_conduction_band_bottom_percent": {"Nb 4d": 74, "Rh 4d": 9, "Bi 6p": 7, "Bi 6s": 5, "the rest": 4}, "shares_of_the_highest_filled_state_percent": {"Nb 4d": 45, "Rh 4d": 25, "Bi 6p": 23, "Bi 6s": 1, "the rest": 6}, "shares_of_the_lowest_empty_state_percent": {"Nb 4d": 87, "Bi 6s": 4, "Rh 4d": 4, "Bi 6p": 3, "the rest": 2}}, "structure": {"cell": {"a": 9.862, "c": 6.3}, "sites": [["Nb", "8g", 0.0968, 0.1988, 0.2568], ["Rh", "2a", 0, 0, 0], ["Rh", "8g", 0.1084, 0.7168, 0.4708], ["Bi", "2c", 0, 0.5, 0.25], ["Bi", "8g", 0.0861, 0.2207, 0.762]], "relaxed_in": "r²SCAN", "starting_structure": "a calculated one from the Open Quantum Materials Database"}, "ground_state": {"method": "r²SCAN", "program": "our DFT code", "energy_above_hull_meV_per_atom": 0, "magnetic_order": "none"}, "notes_on_the_results": {"notes": ["The remaining notes are on the crystal's structure and ground state.", "Spin–orbit coupling narrows the gap in r²SCAN little, if at all. In our tests on such compounds of Pb, Bi or Po, that gap was typically 20 to 30% narrower than HSE06's, which may itself be too wide."]}, "run_times": {"this_property": ["Our DFT code, r²SCAN single point with density of states (14 atoms, 6×6×6 k-mesh, 11×11×11 k-mesh for the density of states): 2.3 min on 16 vCPUs (Intel Xeon)."]}}